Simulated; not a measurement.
{"formula": "CsTl3F6", "space_group": "P2_1/c", "property": "electric field gradients and quadrupole couplings", "method": {"name": "r²SCAN", "program": "dft", "known_error": "In our tests on 74 crystals, 83 quadrupole couplings of various elements lay typically 10% from the measured ones, and within 25% four times in five, though small ones can be far off."}, "notes": ["The gradients are for atoms at rest. Vzz is the tensor's principal value of largest size. A coupling is the size of eQVzz/h, for the isotope's tabulated quadrupole moment Q (Stone, IAEA, INDC(NDS)-0833, 2021). A site's number counts its element's sites in the structure's order.", "Spin–orbit coupling is left out, which can move the gradients at and beside Tl. In our tests it moved some heavy elements' by next to nothing, and Bi's in Bi₂Se₃ by over half.", "We haven't compared a gradient at Tl1 and Tl2 with measurement, so the known error doesn't cover it.", "The remaining notes are on the crystal's structure and ground state.", "The gap of a halide in r²SCAN is typically 25 to 35% too narrow, by our tests."], "structure": {"cell": {"a": 6.327, "b": 7.317, "c": 11.214, "beta": 123.7}, "sites": [["Cs", "2a", 0, 0, 0], ["Tl", "2d", 0.5, 0, 0.5], ["Tl", "4e", 0.2208, 0.0338, 0.7296], ["F", "4e", 0.182, 0.1386, 0.4902], ["F", "4e", 0.2284, 0.72, 0.8889], ["F", "4e", 0.4096, 0.112, 0.2969]], "relaxed_in": "r²SCAN", "starting_structure": "a calculated one from the Alexandria database"}, "values": {"sites": {"Cs": {"Vzz_1e21_V_per_m2": -11.9, "asymmetry": 0.39, "Vzz_axis": "at 34° to its shortest bond (to F)", "isotope": "133Cs", "quadrupole_coupling_size_MHz": 0.983, "highest_NQR_line_MHz": 0.207}, "Tl1": {"Vzz_1e21_V_per_m2": 9.19, "asymmetry": 0.66}, "Tl2": {"Vzz_1e21_V_per_m2": -2.03, "asymmetry": 0.65}, "F1": {"Vzz_1e21_V_per_m2": 7.56, "asymmetry": 0.25}, "F2": {"Vzz_1e21_V_per_m2": 9.51, "asymmetry": 0.17}, "F3": {"Vzz_1e21_V_per_m2": 8.79, "asymmetry": 0.24}}}, "ground_state": {"method": "r²SCAN", "program": "dft", "energy_above_hull_meV_per_atom": 17, "magnetic_order": "none"}, "run_times": {"this_property": ["r²SCAN single point with electric field gradients (20 atoms, 96 k-points): 8 s on 16 vCPUs (Intel Xeon)."]}}